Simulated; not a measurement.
{"formula": "LiGaThCl6", "space_group": "P-31c", "property": "refractive index and optical absorption", "method": {"name": "r²SCAN+rVV10 by independent particles, moved to HSE06's gap, without excitons, local fields, phonons or spin–orbit coupling", "program": "dft", "known_error": "In our tests on 54 crystals with direct gaps over 1.2 eV, it missed the refractive index measured below the gap by 3% on average, while Abbe numbers were about a quarter too high, and absorption near the edge was often only half the measured."}, "notes": ["The onsets rest on HSE06's gap, which is too narrow in such halides, and leave out excitons, which lower a real edge and so take back part of that error. In our tests on five, that gap lay from 1.5 eV under the measured edge of absorption to 0.3 above it.", "The remaining notes are on the crystal's structure and ground state.", "The gap of a halide in r²SCAN+rVV10 is typically 25 to 35% too narrow, by our tests.", "With spin–orbit coupling a gap in r²SCAN+rVV10 is usually too narrow, so it needn't be nearer the real one than the gap without."], "structure": {"cell": {"a": 6.768, "c": 12.692}, "sites": [["Li", "2c", "1/3", "2/3", 0.25], ["Ga", "2b", 0, 0, 0], ["Th", "2d", "2/3", "1/3", 0.25], ["Cl", "12i", 0.0132, 0.3681, 0.132]], "relaxed_in": "r²SCAN+rVV10", "starting_structure": "a calculated one from the Alexandria database"}, "values": {"refractive_index_at_long_wavelengths": 1.82, "electronic_permittivity": 3.33, "refractive_index_at_589_nm": 1.87, "refractive_index_at_589_nm_by_polarisation": {"across c": 1.87, "along c": 1.86}, "birefringence_at_long_wavelengths": 0.01, "birefringence_at_589_nm": 0.008, "abbe_number": 28, "onset_of_direct_absorption_at_1_per_μm_eV": 4.84, "onset_above_band_gap_eV": 0.36, "onset_of_direct_absorption_at_10_per_μm_eV": 5.07, "direct_absorption_at_589_nm_per_μm": 0, "efficiency_of_an_ideal_solar_cell_0.5_μm_thick_by_direct_absorption_percent": 0.0}, "ground_state": {"method": "r²SCAN+rVV10", "program": "dft", "energy_above_hull_meV_per_atom": 96, "magnetic_order": "none"}, "notes_on_the_results": {"notes": ["Every transition is moved up by 1.05 eV, which makes the least direct gap 4.69 eV, as in HSE06. The band gap in HSE06 is 4.47 eV, and without phonons nothing is absorbed between the two.", "The transition across r²SCAN+rVV10's least direct gap, at Γ, is forbidden or nearly so: its Kane energy 2|p|²/m is under 0.01 eV. The first transition at that point whose mean Kane energy is 1 eV or more lies 0.61 eV higher.", "Some polarisation reaches 1 per μm at 4.80 eV, and at 4.96 eV all of them do, a spread of 0.16 eV. By axis, it is first reached at 4.96 eV across c and 4.80 eV along c.", "Up to 12 eV, the mean ε₂, smoothed by 0.1 eV, has peaks of 2.5 at 5.6 eV, 5.0 at 7.0 eV, 4.4 at 8.5 eV and 4.1 at 10.8 eV."]}, "run_times": {"this_property": ["HSE06 single point with band energies (18 atoms, 12 k-points, bands at 3 k-points): 28 s on 16 vCPUs (Intel Xeon).", "r²SCAN+rVV10 single point with independent-particle optics (18 atoms, 48 k-points, 184 bands, k·p interpolation between the k-points): 2.7 min on 4 vCPUs (Intel Xeon).", "r²SCAN+rVV10 single point with independent-particle optics (18 atoms, 48 k-points, 1 k-point for the optics, 68 empty bands): 63 s on 4 vCPUs (Intel Xeon).", "Together these used 23 vCPU-minutes."]}}